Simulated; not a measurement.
{"material": "amorphous Ta₀.₆Zr₀.₄O₂.₃ on 4H-SiC", "family": "amorphous insulators on GaN and silicon carbide", "design": {"channel": "4H-SiC", "host": "Ta", "guest": "Zr", "share": 0.4, "nitrogen": 0}, "what": "one cell of amorphous Ta₀.₆Zr₀.₄O₂.₃", "formula": "Ta18Zr12O69", "method": "Quenched from the melt with the learned potential PET-MAD, which also gave the vibrations, and relaxed with its cell in r²SCAN (our DFT code). The gap with vibrations is from one snapshot, so its difference from the gap at rest is noisy. A gap is at Γ. It passes over one filled level for every 20 anions, and up to as many empty ones that are spread over fewer than ten atoms. The optical permittivity is from r²SCAN in VASP.", "check_against_measurements": {"summary": "Barriers for holes were compared with 18 photoemission values from three groups, mostly of simple oxides on GaN. A change of insulator within one group's values was 0.63 eV off, against 1.03 eV for predicting no change, but among the metal oxides alone it was hardly better than predicting no change. Barriers for electrons failed the same check (1.6 eV off, no better than no change), and oxynitrides, the interface's own dipole and the other properties are unchecked.", "properties": {"barrier for holes": {"bar": "missed, with an error in a change of 0.63 eV, where 0.5 was allowed and predicting no change gives 1.03", "least_change_taken_as_resolved": "0.65 eV"}}, "failed": {"barrier for electrons": "an error in a change of 1.63 eV, against a bar of 0.50 and 1.60 for predicting no change"}}, "known_limit": "Against 12 measured cases on GaN and SiC, ten of this method's conduction edges were within about 0.8 eV, as often high as low. MgO's was about 3 eV too low, and that of an oxide of Al and Ti 1.5 eV too high. So a change in the barrier for electrons between insulators was no better than predicting none.", "caveats": ["By our own rule, a cell is partly crystallised if its cations' strongest Bragg peak is over half a perfect crystal's. Glassy ones have 0.15 to 0.4 of it, and some lie between.", "The hybrid's gaps of these glasses can miss those of real films by about 2 eV either way. Silica's is 9.9 eV against a measured 8.9 (Afanas'ev and Stesmans, 2000), and MgO's barriers on GaN are 2.3 eV for holes and 0.1 for electrons, against a measured 1.2 and 2.8 (Supardan and colleagues, 2019)."], "quench_ps": 13.8, "partly_crystallised": false, "density_g_cm3": 6.243, "optical_permittivity_zz": 3.972, "gap_ev": {"r2scan": 3.947, "hse06": 5.013, "dielectric_dependent_pbe0": 5.797, "dielectric_dependent_pbe0_with_vibrations": 5.66}, "cations": {"Ta": {"anions_around": 5.778, "median_bond_angstrom": 1.987}, "Zr": {"anions_around": 6.083, "median_bond_angstrom": 2.094}}, "largest_force_left_ev_angstrom": 0.059, "structure_from_learned_potential": {"lattice_angstrom": [[11.328, 0.0, 0.0], [0.0, 11.328, 0.0], [0.0, 0.0, 11.328]], "sites_fractional": [["O", 0.5197, 0.0568, 0.9145], ["O", 0.2887, 0.3057, 0.7518], ["O", 0.9396, 0.7751, 0.3254], ["Ta", 0.5821, 0.1586, 0.5788], ["Ta", 0.8835, 0.6269, 0.3092], ["O", 0.4332, 0.5003, 0.6422], ["Zr", 0.9865, 0.1516, 0.558], ["Ta", 0.8921, 0.6358, 0.9585], ["O", 0.5226, 0.4699, 0.3782], ["O", 0.6032, 0.2098, 0.3964], ["Zr", 0.0295, 0.9625, 0.3481], ["O", 0.738, 0.0937, 0.6134], ["O", 0.9588, 0.7717, 0.8931], ["Ta", 0.7587, 0.3137, 0.0072], ["O", 0.4971, 0.7923, 0.44], ["O", 0.8616, 0.2362, 0.4394], ["O", 0.9973, 0.4961, 0.2757], ["O", 0.3025, 0.3725, 0.4131], ["O", 0.7314, 0.8853, 0.3758], ["O", 0.9227, 0.63, 0.1278], ["Ta", 0.3148, 0.6198, 0.6444], ["Zr", 0.9697, 0.0556, 0.0585], ["O", 0.7592, 0.4857, 0.6556], ["O", 0.286, 0.6779, 0.4922], ["O", 0.8081, 0.3067, 0.1687], ["O", 0.3493, 0.2592, 0.9597], ["O", 0.1915, 0.6176, 0.1848], ["O", 0.0985, 0.0865, 0.4363], ["Ta", 0.7578, 0.2221, 0.302], ["O", 0.3213, 0.85, 0.2074], ["Zr", 0.4625, 0.3612, 0.0493], ["O", 0.6565, 0.3242, 0.573], ["Ta", 0.7532, 0.934, 0.5339], ["O", 0.8746, 0.4521, 0.965], ["Ta", 0.8854, 0.4213, 0.7772], ["Zr", 0.748, 0.9425, 0.2098], ["Zr", 0.2457, 0.9605, 0.0799], ["O", 0.0426, 0.3855, 0.8124], ["O", 0.4076, 0.7643, 0.6755], ["Ta", 0.4562, 0.3241, 0.3739], ["O", 0.5033, 0.4486, 0.8799], ["O", 0.4132, 0.6685, 0.2847], ["Zr", 0.351, 0.6781, 0.1202], ["Zr", 0.5725, 0.6411, 0.3705], ["Ta", 0.0755, 0.524, 0.1313], ["Zr", 0.7395, 0.677, 0.6548], ["O", 0.1044, 0.0218, 0.1795], ["O", 0.3831, 0.5083, 0.0835], ["O", 0.9062, 0.9971, 0.4863], ["O", 0.425, 0.2415, 0.5318], ["O", 0.2041, 0.4915, 0.6101], ["O", 0.7219, 0.6505, 0.2736], ["O", 0.8858, 0.5908, 0.7846], ["O", 0.1425, 0.8633, 0.7572], ["O", 0.5346, 0.2444, 0.7338], ["O", 0.0055, 0.0782, 0.7173], ["Zr", 0.5817, 0.4216, 0.7175], ["Ta", 0.5419, 0.0673, 0.0737], ["O", 0.6386, 0.4604, 0.0534], ["O", 0.3404, 0.929, 0.4886], ["Zr", 0.3943, 0.1417, 0.81], ["O", 0.8679, 0.5506, 0.4634], ["O", 0.6372, 0.8394, 0.64], ["O", 0.6643, 0.1061, 0.2058], ["O", 0.7335, 0.6751, 0.9778], ["O", 0.4783, 0.0403, 0.6743], ["O", 0.6085, 0.2356, 0.0272], ["O", 0.8437, 0.8023, 0.5923], ["O", 0.3899, 0.0602, 0.1285], ["O", 0.0839, 0.9413, 0.9645], ["O", 0.8525, 0.1792, 0.9858], ["O", 0.0954, 0.1606, 0.929], ["O", 0.2436, 0.785, 0.003], ["O", 0.6052, 0.9175, 0.107], ["O", 0.6402, 0.6217, 0.5281], ["O", 0.2512, 0.088, 0.7104], ["O", 0.2205, 0.6496, 0.7848], ["Ta", 0.5883, 0.5883, 0.9496], ["Ta", 0.1303, 0.7537, 0.8831], ["O", 0.158, 0.8447, 0.3713], ["O", 0.1351, 0.3839, 0.0662], ["O", 0.7371, 0.3877, 0.3537], ["O", 0.9097, 0.3289, 0.6302], ["Ta", 0.3176, 0.8038, 0.3784], ["O", 0.5834, 0.0039, 0.4931], ["Ta", 0.4755, 0.8912, 0.5867], ["Ta", 0.8017, 0.397, 0.5069], ["O", 0.0748, 0.6008, 0.969], ["Ta", 0.1365, 0.0252, 0.8072], ["O", 0.4862, 0.7021, 0.0014], ["O", 0.7392, 0.3461, 0.8312], ["O", 0.6234, 0.6077, 0.7854], ["O", 0.4502, 0.2874, 0.2142], ["Ta", 0.2648, 0.3408, 0.5829], ["O", 0.8774, 0.0801, 0.2528], ["O", 0.8674, 0.9207, 0.0831], ["O", 0.288, 0.023, 0.9153], ["Zr", 0.1746, 0.3125, 0.9066], ["O", 0.1283, 0.2651, 0.5639]]}, "structure_after_r2scan": {"lattice_angstrom": [[11.581, 0.298, 0.351], [0.298, 11.047, 0.137], [0.351, 0.137, 11.363]], "sites_fractional": [["O", 0.5132, 0.0671, 0.9405], ["O", 0.2885, 0.3005, 0.7509], ["O", 0.9427, 0.7771, 0.3103], ["Ta", 0.5843, 0.164, 0.5861], ["Ta", 0.8757, 0.6339, 0.3069], ["O", 0.4413, 0.5091, 0.6534], ["Zr", 0.9888, 0.1584, 0.5506], ["Ta", 0.8908, 0.6358, 0.9507], ["O", 0.5114, 0.4557, 0.3577], ["O", 0.6118, 0.218, 0.3964], ["Zr", 0.0256, 0.9663, 0.3457], ["O", 0.7336, 0.0919, 0.6229], ["O", 0.9629, 0.7721, 0.8864], ["Ta", 0.7565, 0.3138, 0.0032], ["O", 0.4999, 0.7896, 0.4373], ["O", 0.8586, 0.2408, 0.4337], ["O", 0.9865, 0.4933, 0.2821], ["O", 0.2997, 0.3486, 0.4044], ["O", 0.7473, 0.8947, 0.3823], ["O", 0.9107, 0.6218, 0.124], ["Ta", 0.3167, 0.6235, 0.6536], ["Zr", 0.9662, 0.0479, 0.0534], ["O", 0.7614, 0.4815, 0.6595], ["O", 0.2845, 0.6928, 0.5044], ["O", 0.8065, 0.3131, 0.1622], ["O", 0.344, 0.2698, 0.9587], ["O", 0.1788, 0.6101, 0.1844], ["O", 0.0848, 0.108, 0.4094], ["Ta", 0.762, 0.2258, 0.2976], ["O", 0.3115, 0.8446, 0.2098], ["Zr", 0.4599, 0.3601, 0.0383], ["O", 0.6576, 0.3291, 0.5731], ["Ta", 0.7584, 0.9368, 0.5384], ["O", 0.8715, 0.4515, 0.9549], ["Ta", 0.8869, 0.4203, 0.771], ["Zr", 0.7437, 0.9409, 0.2117], ["Zr", 0.2452, 0.9571, 0.0785], ["O", 0.0425, 0.3843, 0.8003], ["O", 0.4063, 0.7701, 0.6738], ["Ta", 0.4553, 0.3067, 0.3608], ["O", 0.5066, 0.4617, 0.8867], ["O", 0.4066, 0.6667, 0.2971], ["Zr", 0.3415, 0.6682, 0.1363], ["Zr", 0.5683, 0.6288, 0.3713], ["Ta", 0.0675, 0.5195, 0.1341], ["Zr", 0.7404, 0.6699, 0.6369], ["O", 0.0953, 0.0126, 0.1711], ["O", 0.3816, 0.4915, 0.1186], ["O", 0.9116, 0.9995, 0.4933], ["O", 0.4307, 0.2413, 0.5319], ["O", 0.2224, 0.4908, 0.6043], ["O", 0.7165, 0.6716, 0.2792], ["O", 0.8835, 0.5936, 0.7772], ["O", 0.1629, 0.8558, 0.7577], ["O", 0.5332, 0.2495, 0.7379], ["O", 0.0226, 0.0735, 0.7066], ["Zr", 0.5858, 0.4306, 0.7198], ["Ta", 0.5268, 0.0805, 0.0996], ["O", 0.6405, 0.4676, 0.0511], ["O", 0.3493, 0.9448, 0.4832], ["Zr", 0.3969, 0.1377, 0.8179], ["O", 0.8557, 0.5696, 0.4701], ["O", 0.6345, 0.8279, 0.62], ["O", 0.6703, 0.1131, 0.2056], ["O", 0.7346, 0.6859, 0.9737], ["O", 0.4893, 0.0365, 0.6847], ["O", 0.6129, 0.2398, 0.0237], ["O", 0.8462, 0.8025, 0.6016], ["O", 0.3716, 0.0559, 0.1372], ["O", 0.0868, 0.9339, 0.9567], ["O", 0.8589, 0.1781, 0.9814], ["O", 0.1017, 0.159, 0.9192], ["O", 0.2405, 0.7749, 0.0104], ["O", 0.5919, 0.925, 0.1369], ["O", 0.6341, 0.5925, 0.5246], ["O", 0.2675, 0.0843, 0.7058], ["O", 0.2289, 0.6364, 0.7996], ["Ta", 0.596, 0.5994, 0.9504], ["Ta", 0.1315, 0.7548, 0.8926], ["O", 0.1596, 0.8568, 0.3859], ["O", 0.1247, 0.3742, 0.0681], ["O", 0.7402, 0.4049, 0.3508], ["O", 0.9112, 0.3297, 0.619], ["Ta", 0.3184, 0.8121, 0.3849], ["O", 0.588, 0.0128, 0.4949], ["Ta", 0.4758, 0.8953, 0.5805], ["Ta", 0.7958, 0.4024, 0.5019], ["O", 0.0709, 0.5965, 0.9704], ["Ta", 0.1472, 0.0247, 0.7969], ["O", 0.4799, 0.6983, 0.0158], ["O", 0.7443, 0.3434, 0.83], ["O", 0.6294, 0.6161, 0.7827], ["O", 0.4658, 0.2498, 0.2022], ["Ta", 0.266, 0.3293, 0.5796], ["O", 0.876, 0.079, 0.2497], ["O", 0.8615, 0.9188, 0.0786], ["O", 0.2927, 0.0159, 0.913], ["Zr", 0.1692, 0.3171, 0.9009], ["O", 0.1321, 0.2587, 0.5713]]}, "run_times": ["r²SCAN and HSE06 on the channel's crystal in our DFT code (8 atoms): 8 s on 16 vCPUs (Intel Xeon).", "melt, quench and vibrations of the glass with PET-MAD, 6 runs (99 atoms): 1,758 to 2,033 s each on 4 vCPUs (AMD EPYC).", "r²SCAN relaxation of the glass in our DFT code, 6 runs (99 atoms): 160 to 727 s each on 16 vCPUs (AMD EPYC, Intel Xeon).", "levels of the glass in our DFT code, once with HSE06 and twice with dielectric-dependent PBE0, 6 runs (99 atoms): 276 to 419 s each on 16 vCPUs (AMD EPYC, Intel Xeon).", "melt and quench of the insulator on the channel with PET-MAD, 10 runs (279 atoms): 811 to 1,523 s each on 16 vCPUs (AMD EPYC).", "r²SCAN relaxation of the stack in our DFT code, 10 runs (375 atoms): 249 to 514 s each on 16 vCPUs (Intel Xeon)."]}